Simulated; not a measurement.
{"formula": "TiOF", "space_group": "P2/m", "property": "magnetic ground state among collinear orders", "method": {"name": "r²SCAN+U (U = 1.4 eV on Ti)", "program": "dft", "known_error": "On oxides and halides with a U in our tests, it told rightly whether a magnet has a net moment or is an antiferromagnet in 158 of 184, missed measured ordered moments by 0.3 μB on average, and gave an order to 10 of 11 that really have none. Its competing phases and elements may have used any of our builds. Put on one zero, their energies agreed within 0.13 meV per atom in nine of ten, but about one magnetic run in fifty ended in another state."}, "notes": ["The moments are spins alone, and a site's is that within a sphere whose radius is about 0.4 of its atom's shortest bond.", "A U can give moments to a compound with one d electron that really has none, as it does the metal SrVO₃, and VO₂, whose ions really pair.", "With a U, an order of the d orbitals can distort a crystal far more than it really does."], "caution": "Some of these results are doubtful; see the notes after them.", "values": {"magnetic_order": "antiferromagnetic", "kind_of_order_is_decided_in_this_method": true, "net_moment_μB_per_formula_unit": 0.0, "site_moments_μB": {"Ti": [0.6, -0.6]}, "list_of_orders": [{"order": "the ground state's order (spins opposed in all of the Ti–Ti pairs at 2.85 Å, none at 2.95 Å, all at 3.96 Å and all at 4.10 Å)", "energy_meV_per_magnetic_atom": -96}, {"order": "spins opposed in all of the Ti–Ti pairs at 2.85 Å, none at 2.95 Å, half at 3.96 Å and all at 4.10 Å", "energy_meV_per_magnetic_atom": -94}, {"order": "spins opposed in all of the Ti–Ti pairs at 2.85 Å, none at 2.95 Å, none at 3.96 Å and all at 4.10 Å", "energy_meV_per_magnetic_atom": -92}, {"order": "spins opposed in all of the Ti–Ti pairs at 2.85 Å, half at 2.95 Å, all at 3.96 Å and half at 4.10 Å", "energy_meV_per_magnetic_atom": -75}, {"order": "parallel spins", "energy_meV_per_magnetic_atom": 0}]}, "structure": {"cell": {"a": 2.859, "b": 2.957, "c": 3.948, "beta": 91.86}, "sites": [["Ti", "1a", 0, 0, 0], ["O", "1e", 0.5, 0.5, 0], ["F", "1c", 0, 0, 0.5]], "relaxed_in": "r²SCAN+U (U = 1.4 eV on Ti)", "starting_structure": "a calculated one from the Materials Project"}, "ground_state": {"method": "r²SCAN+U", "program": "dft", "energy_above_hull_meV_per_atom": 65}, "notes_on_the_results": {"notes": ["By their coarse meshes of k-points, the list's energies can be several meV off.", "The crystal's relaxation began in space group P4/mmm with 3 atoms in the primitive cell, and didn't keep that symmetry.", "The crystal lies 65 meV per atom above another structure of this formula, one from our own calculations in space group Pmn2_1.", "Spins are opposed in all of the Ti–Ti pairs at 2.86 Å and in none at 2.96 Å. The spins form alternating (1 0 −1) layers, 2.4 Å apart. In the usual tetragonal axes of the undistorted crystal, they are (101) layers. The pairs that O or F bridges at over 140° are Ti–F–Ti at 3.95 Å (180°), all opposed; and Ti–O–Ti at 4.11 Å (180°), all opposed.", "This is the lowest state found from 13 collinear starts. The list's distances and energies, per Ti, are from rougher runs with fewer k-points, on the structure relaxed from parallel spins. With the two compared states relaxed and with the full k-points, this state lies 95 meV per Ti below parallel spins. The list leaves out further states, from −75 up. In the list, the state at 0 is a metal.", "The electrons with a U may settle in several states, and this is the lowest that a search found in this cell. The orbitals with a U have less symmetry than the starting structure, and the atoms were free to follow. A run that starts from free atoms' orbitals, with high parallel spins, ends instead in a metal. That lies 3 meV per atom above the lowest state that a search of the orbitals finds, with both on a starting guess that a learned potential had relaxed and DFT hadn't."]}}